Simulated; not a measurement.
{"material": "amorphous Si₂₁Ge₈Te₅₂Se₁₉", "family": "selector and phase-change alloys", "design": {"base": "Te", "second": "Ge", "second_percent": 8, "third": "Se", "third_percent": 19, "fourth": "Si", "fourth_percent": 21}, "nominal_atomic_percent": {"Ge": 8.0, "Se": 19.0, "Si": 21.0, "Te": 52.0}, "method": "One cell of this glass, which learned potentials quenched from the melt and DFT then relaxed. One cell's values scatter about the glass's. The melts were cooled under a load, which was chosen to bring six trial glasses near their measured densities. So fast a quench leaves more disorder than a real glass has, and the composition may really crystallise or unmix. VASP then calculated the cells in r²SCAN+rVV10 at one k-point, without spin. A cell counts as relaxed if no force is over 0.15 eV/Å. A learned potential proposes how the ions follow a strain or a field, and directions in which it slides are pinned. That can leave one cell's modulus a fifth too high. The moduli are Voigt's averages, an upper bound. Neighbours are counted within 0.4 Å of the sum of their covalent radii but not across four-membered rings, and their means are over the atoms. The mean bond length averages each kind of bond's median. The formation energy is from the elements' crystals and molecules, whose runs had their own cutoff and k-meshes, with no correction. The electrons' responses are plain r²SCAN's. The spectrum is of independent electrons on a finer mesh, with the empty bands raised by HSE06's shift. Tauc's line is fitted where α is 100,000 to 400,000 per cm. The index is at 1550 nm, from that spectrum alone. The index leaves out the defects' absorption, below the Tauc gap or under 0.25 eV in r²SCAN. A nearly gapless cell's index can be a fifth from the others'.", "check_against_measurements": {"summary": "Against measurements on chalcogenide films and glasses, this method's mean error, and its root-mean-square error in a change, were: density 3% low and 4% (32 cases, and 1 with no value); Young's modulus 14% low and 20% (32 cases); index 7% high and 11% (18 cases); dielectric constant κ 4% high and 24% (8 cases, and 2 with no value); Tauc gap 22% low and 29% (27 cases). Over amorphous materials of all sorts, they were 1% high and 2% for 50 bond lengths, and 1% high and 13% for 53 coordination numbers. Between like materials the Tauc gap did no better than predicting no change. There were too few cases to judge dielectric constant κ. No formation energy or thermal conductivity was compared.", "properties": {"density": {"bar": "met", "least_change_taken_as_resolved": "10%"}, "Young's modulus": {"bar": "missed, with an error in a change of 20%, against a bar of 13% and 44% for predicting no change", "least_change_taken_as_resolved": "22%"}, "refractive index": {"bar": "missed, with an error in a change of 11%, against a bar of 3.5% and 22% for predicting no change", "least_change_taken_as_resolved": "13%"}, "mean bond length": {"bar": "missed, with an error in a change of 2.7% among films, against a bar of 2% and 22% for predicting no change", "least_change_taken_as_resolved": "4%"}, "mean coordination number": {"bar": "missed, with an error in a change of 13% (15% among films), against a bar of 10% and 69% for predicting no change", "least_change_taken_as_resolved": "17%"}}, "failed": {"Tauc gap, between like materials": "an error in a change of 29%, against a bar of 9% and 24% for predicting no change"}}, "atoms_in_the_cell": {"Ge": 8, "Se": 19, "Si": 21, "Te": 52}, "density_g_per_cm3": 4.48, "youngs_modulus_gpa": 13.962, "mean_coordination": 2.58, "mean_bond_length_angstrom": 2.518, "formation_energy_ev_per_atom": -0.081, "bulk_modulus_gpa": 11.052, "shear_modulus_gpa": 5.414, "failures": [], "structure_from_the_learned_potential": {"cubic_cell_side_angstrom": 15.098, "positions_angstrom": {"Ge": [[6.239, 3.764, 5.439], [11.208, 14.818, 12.004], [9.233, 14.176, 9.041], [0.764, 9.65, 12.115], [11.342, 14.128, 4.734], [11.659, 11.66, 1.771], [1.331, 8.804, 2.873], [1.481, 4.077, 8.387]], "Se": [[7.0, 10.81, 11.216], [11.201, 3.161, 1.947], [8.721, 10.294, 7.968], [3.076, 9.577, 11.442], [6.011, 9.785, 5.546], [10.302, 10.064, 0.648], [3.835, 8.35, 2.722], [13.98, 2.656, 4.519], [1.724, 10.61, 4.581], [4.477, 11.721, 8.931], [1.156, 13.381, 7.929], [3.273, 6.826, 13.974], [10.793, 6.859, 2.229], [7.478, 14.488, 10.915], [8.315, 4.11, 4.262], [3.934, 13.269, 5.423], [9.113, 7.796, 5.151], [8.083, 12.372, 14.16], [6.758, 7.271, 8.214]], "Si": [[3.448, 13.295, 7.679], [8.24, 12.62, 11.873], [4.465, 6.2, 2.65], [3.242, 4.615, 14.605], [7.269, 10.354, 13.435], [8.756, 11.962, 6.379], [14.411, 14.088, 1.825], [12.546, 2.09, 9.931], [11.823, 5.185, 1.07], [3.971, 0.421, 5.87], [7.646, 8.728, 6.692], [8.139, 5.455, 7.908], [12.056, 2.664, 5.777], [1.007, 9.087, 6.1], [11.951, 8.619, 1.329], [9.154, 5.606, 5.771], [0.708, 11.366, 8.95], [2.76, 10.211, 9.255], [2.592, 3.186, 11.353], [5.449, 7.37, 14.403], [13.455, 2.956, 2.325]], "Te": [[1.474, 12.76, 1.876], [13.115, 9.974, 3.118], [5.739, 14.692, 0.687], [13.429, 7.915, 14.428], [14.355, 5.288, 7.984], [14.928, 7.539, 10.901], [5.513, 1.591, 4.231], [14.855, 11.878, 11.219], [13.004, 12.995, 15.092], [2.88, 8.28, 7.643], [2.341, 14.018, 14.672], [11.628, 5.155, 5.747], [8.921, 8.417, 13.449], [8.682, 2.09, 14.053], [10.614, 0.096, 14.513], [10.072, 1.588, 10.468], [12.265, 8.359, 11.068], [12.463, 3.166, 13.181], [13.684, 0.36, 11.416], [9.882, 13.284, 2.751], [1.607, 1.159, 5.514], [2.801, 4.409, 2.01], [1.23, 3.7, 13.438], [10.096, 1.326, 4.986], [5.019, 6.063, 5.11], [5.452, 3.599, 13.847], [11.221, 12.391, 6.629], [14.306, 5.142, 1.407], [5.361, 9.834, 14.964], [7.838, 11.079, 4.177], [0.526, 9.683, 14.745], [14.787, 1.321, 0.91], [11.065, 5.461, 13.801], [1.269, 1.809, 9.701], [0.217, 7.154, 4.749], [7.458, 13.972, 6.973], [11.396, 7.417, 8.667], [13.885, 13.737, 4.252], [9.966, 5.219, 9.646], [7.655, 1.412, 1.394], [2.56, 3.679, 6.01], [6.505, 5.961, 1.131], [13.423, 4.353, 10.644], [3.366, 1.022, 0.998], [4.516, 0.414, 8.325], [6.864, 6.958, 12.337], [3.067, 5.319, 10.062], [13.17, 1.306, 7.632], [6.786, 3.341, 7.96], [14.219, 10.013, 7.541], [10.713, 12.347, 11.291], [4.5, 1.709, 12.047]]}}, "structure_relaxed_by_dft": {"cubic_cell_side_angstrom": 15.109, "positions_angstrom": {"Ge": [[6.201, 3.858, 5.529], [11.246, 14.795, 11.751], [9.276, 13.994, 8.903], [0.763, 9.681, 12.211], [11.409, 14.203, 4.669], [11.66, 11.741, 1.724], [1.13, 8.611, 2.966], [1.639, 4.16, 8.363]], "Se": [[7.127, 10.638, 11.211], [11.262, 3.141, 2.007], [8.522, 10.579, 7.858], [3.078, 9.542, 11.54], [6.055, 9.771, 5.247], [10.284, 10.129, 0.628], [3.654, 8.313, 2.689], [14.096, 2.821, 4.483], [1.557, 10.465, 4.62], [4.493, 11.636, 8.98], [1.2, 13.242, 7.819], [3.23, 6.794, 14.046], [10.767, 6.819, 2.157], [7.466, 14.319, 10.709], [8.299, 4.266, 4.382], [4.069, 13.228, 5.436], [9.322, 7.906, 5.379], [7.976, 12.446, 14.085], [6.637, 7.515, 8.161]], "Si": [[3.504, 13.202, 7.681], [8.265, 12.535, 11.804], [4.349, 6.185, 2.667], [3.241, 4.566, 14.625], [7.316, 10.323, 13.469], [8.762, 12.136, 6.183], [14.533, 14.064, 1.796], [12.522, 2.03, 9.681], [11.803, 5.137, 1.001], [4.052, 0.371, 5.903], [7.62, 8.882, 6.603], [7.985, 5.662, 7.999], [12.145, 2.743, 5.715], [0.892, 9.015, 6.226], [11.89, 8.665, 1.372], [9.143, 5.696, 5.939], [0.72, 11.355, 9.032], [2.747, 10.173, 9.357], [2.693, 3.166, 11.299], [5.415, 7.364, 14.462], [13.547, 2.944, 2.288]], "Te": [[1.567, 12.703, 1.839], [12.992, 10.048, 3.185], [6.01, 14.475, 1.52], [13.469, 7.955, 14.572], [14.455, 5.338, 7.974], [14.907, 7.541, 11.127], [5.647, 1.622, 4.345], [14.905, 11.927, 11.308], [13.08, 13.048, 15.075], [2.81, 8.244, 7.729], [2.515, 13.988, 14.681], [11.614, 5.199, 6.081], [8.942, 8.357, 13.569], [8.307, 1.717, 13.919], [10.867, 0.659, 14.241], [10.024, 1.426, 10.121], [12.226, 8.325, 11.422], [12.391, 3.002, 13.095], [13.73, 0.371, 11.214], [9.937, 13.46, 2.628], [1.712, 1.106, 5.471], [2.767, 4.306, 2.004], [1.294, 3.591, 13.378], [10.159, 1.402, 4.996], [4.902, 6.111, 5.126], [5.478, 3.641, 13.757], [11.261, 12.302, 6.418], [14.305, 5.122, 1.23], [5.344, 9.849, 14.951], [7.859, 11.208, 3.994], [0.481, 9.727, 14.865], [14.942, 1.305, 0.938], [10.792, 5.097, 13.793], [1.304, 1.89, 9.618], [0.104, 6.994, 4.987], [7.691, 14.294, 6.73], [11.009, 7.798, 9.029], [13.96, 13.776, 4.218], [9.637, 5.487, 9.862], [7.758, 1.457, 1.488], [2.634, 3.659, 5.966], [6.439, 5.971, 1.215], [13.198, 4.388, 10.312], [3.678, 0.811, 1.106], [4.562, 0.294, 8.377], [6.853, 6.952, 12.412], [3.184, 5.352, 10.124], [13.317, 1.28, 7.45], [6.669, 3.528, 8.081], [14.184, 9.979, 7.725], [10.794, 12.261, 11.416], [4.616, 1.699, 11.967]]}}, "run_times": ["melt and quench on a learned NEP in LAMMPS, and an anneal on PET-MAD-S 1.6, 6 runs (100 atoms): 646 to 673 s each on 4 vCPUs (Intel Xeon).", "r²SCAN+rVV10 relaxation in VASP, 6 runs (100 atoms): 385 to 1,511 s each on 16 vCPUs (AMD EPYC, Intel Xeon).", "r²SCAN response to a field in VASP, 3 runs (100 atoms): 1,312 to 2,817 s each on 16 vCPUs (AMD EPYC, Intel Xeon).", "r²SCAN+rVV10 force constants in VASP, 3 runs (100 atoms): 691 to 1,182 s each on 16 vCPUs (AMD EPYC, Intel Xeon).", "r²SCAN+rVV10 elastic constants in VASP, 6 runs (100 atoms): 851 to 1,386 s each on 16 vCPUs (AMD EPYC, Intel Xeon).", "HSE06 levels in VASP, 4 runs (100 atoms): 203 to 237 s each on 16 vCPUs (AMD EPYC).", "r²SCAN optical spectrum in VASP, 4 runs (100 atoms): 454 to 1,099 s each on 16 vCPUs (AMD EPYC, Intel Xeon).", "r²SCAN response to a field in VASP, with no result: 166 s on 16 vCPUs (AMD EPYC)."]}